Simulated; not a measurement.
{"formula": "LaAcO2(O2)", "space_group": "Cm", "property": "effective masses", "method": {"name": "r²SCAN without spin–orbit coupling or phonons, as the bare bands' conductivity masses, averaged over each edge's carriers at 300 K", "program": "The DFT code and BoltzTraP2 26.3.1"}, "notes": ["A carrier's mass is the harmonic mean over directions.", "The distance to the next band is the least at one k-point, among the states within 0.1 eV of the edge.", "Spin–orbit coupling on its heavy atoms can change the masses markedly.", "Coordinates of k are in the reciprocal axes of the conventional cell.", "The remaining notes are on the crystal's structure and ground state.", "The gap in r²SCAN is typically 20 to 30% too narrow, by our tests."], "caution": "Some of these results are doubtful; see the notes after them.", "structure": {"cell": {"a": 6.935, "b": 4.206, "c": 6.79, "beta": 97.61}, "sites": [["La", "2a", 0, 0, 0], ["Ac", "2a", 0.4005, 0, 0.4638], ["O", "2a", 0.0447, 0, 0.3603], ["O", "2a", 0.3527, 0, 0.0852], ["O", "2a", 0.6299, 0, 0.81], ["O", "2a", 0.7724, 0, 0.6644]], "relaxed_in": "r²SCAN", "starting_structure": "a calculated one from the Alexandria database"}, "values": {"electron_mass_mₑ": 1.1, "electron_masses_by_direction_mₑ": {"at 2° from [10−1]": 0.74, "along b": 0.8, "at 3° from [101]": 7.1}, "electron_density_of_states_mass_mₑ": 2.1, "effective_density_of_conduction_states_at_300_K_per_cm3": 7.5e+19, "conduction_bottom_at": "near k = (0.17, 0, −0.33)", "distance_to_the_next_conduction_band_eV": 0.77, "hole_mass_mₑ": 3.2, "hole_masses_by_direction_mₑ": {"along b": 2.4, "at 3° from [10−1]": 2.4, "at 4° from [101]": 9.9}, "hole_density_of_states_mass_mₑ": 5.7, "effective_density_of_valence_states_at_300_K_per_cm3": 3.5e+20, "valence_top_at": "near k = (0.7, 0, 0.37)", "distance_to_the_next_valence_band_eV": 0.09}, "ground_state": {"method": "r²SCAN", "program": "dft", "energy_above_hull_meV_per_atom": 8, "magnetic_order": "none"}, "notes_on_the_results": {"on_the_method": {"known_error": "We have no test on bands as narrow as its holes', whose masses depend strongly on the functional, and whose real carriers often hop as small polarons, while in our tests the electrons' masses of 12 semiconductors were 8% off HSE06's."}}, "run_times": {"this_property": ["r²SCAN single point with band energies, 6 runs (6 atoms, 96 k-points): from 9 s (bands at 2 k-points) to 54 s (bands at 264 k-points) on 4 vCPUs (Intel Xeon), summing to 3.3 min.", "BoltzTraP2, band interpolation and Boltzmann transport (6 atoms, 3 bands, 664 irreducible k-points): 10 s on 4 vCPUs (Intel Xeon).", "Together these used 14 vCPU-minutes."]}}